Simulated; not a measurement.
{"formula": "Ba3Rh4Cu2", "space_group": "C2/m", "property": "altermagnetism and spin splitting", "method": {"name": "r²SCAN", "program": "dft", "known_error": "Its classing of a given order agreed with a second analysis for all 137 antiferromagnets in our tests, so it is as sure as the calculated order and structure."}, "caution": "The crystal's structure or ground state is in some doubt; see the notes after the results.", "values": {"is_altermagnet": false, "largest_spin_moment_within_a_sphere_μB": 0.47}, "structure": {"cell": {"a": 11.217, "b": 4.479, "c": 8.643, "beta": 105.61}, "sites": [["Ba", "2a", 0, 0, 0], ["Ba", "4i", 0.3766, 0, 0.6249], ["Rh", "4i", 0.0842, 0, 0.6319], ["Rh", "4i", 0.237, 0, 0.9189], ["Cu", "4i", 0.3292, 0, 0.2258]], "relaxed_in": "r²SCAN", "starting_structure": "a calculated one from the Alexandria database"}, "ground_state": {"method": "r²SCAN", "program": "dft", "energy_above_hull_meV_per_atom": 8, "magnetic_order": "antiferromagnetic", "kind_of_order_is_decided_in_this_method": false}, "notes_on_the_results": {"notes": ["In the calculated order, spins are parallel out to 5.18 Å, and opposed in all of the Rh1–Rh1 pairs at 5.35 Å and in all of the Rh1–Rh2 pairs at 5.62 Å. An element's sites are numbered as they come in the structure. The real crystal's pattern can be another.", "It isn't an altermagnet, since a translation takes one spin's atoms to the other's, which makes the two spins' bands the same at every k-point. None of the orders that were searched is one.", "The remaining notes are on the crystal's structure and ground state.", "The magnetic order is undecided, since the lowest states are too close to rank with confidence. DFT often gives a metal weak moments that the real one lacks, so this one's may not be real.", "The ground state leaves out spin–orbit coupling, which is strong on Rh, and can change or remove the moments, and with them the order and any gap."]}}